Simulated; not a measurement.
{"formula": "ScNi2Ge3", "space_group": "I4/mmm", "property": "plasma frequency and Fermi velocity", "method": {"name": "r²SCAN", "program": "The DFT code and BoltzTraP2 26.3.1", "known_error": "In our tests on 28 metals, its plasma frequencies missed the measured ones by 13% in the median and were mostly too high, most of all in the magnets Fe and FeSn, at 1.7 and 2.6 times the measured."}, "notes": ["BoltzTraP2 interpolated the bands from 1872 irreducible k-points. The sums over the Fermi surface are at 300 K, without spin–orbit coupling. The plasma frequency is Drude's, unscreened. All electrons are taken to have one mean free path λ, which isn't calculated. Correlations that make electrons heavier are left out."], "structure": {"cell": {"a": 3.941, "c": 23.91}, "sites": [["Sc", "4e", 0, 0, 0.1542], ["Ni", "4d", 0, 0.5, 0.25], ["Ni", "4e", 0, 0, 0.3995], ["Ge", "4e", 0, 0, 0.3044], ["Ge", "8g", 0, 0.5, 0.0521]], "relaxed_in": "r²SCAN", "starting_structure": "a calculated one, made by putting other elements into a structure from the Materials Project or the Crystallography Open Database and relaxing it with the learned potential PET-OMat"}, "values": {"plasma_frequency_eV": 4.25, "rms_fermi_velocity_1e5_m_per_s": 4.73, "resistivity_times_mean_free_path_1e-16_ohm_m2": 13.7, "lowest_plasma_frequency_eV": 3.65, "highest_plasma_frequency_eV": 4.52, "resistivity_times_mean_free_path_along_best_axis_1e-16_ohm_m2": 12.0, "resistivity_times_mean_free_path_along_worst_axis_1e-16_ohm_m2": 19.2}, "ground_state": {"method": "r²SCAN", "program": "dft", "energy_above_hull_meV_per_atom": 31, "magnetic_order": "none"}, "notes_on_the_results": {"notes": ["The plasma frequency is 4.52 eV in the ab plane and 3.65 along c, with a root mean square of 4.25. On their own k-mesh, these sums have 0.48 states per eV and atom at the Fermi level.", "The resistivity times λ is 12.0 × 10⁻¹⁶ Ω m² in the ab plane and 19.2 along c, with a harmonic mean of 13.7."]}, "run_times": {"this_property": ["r²SCAN single point with band energies (12 atoms, 256 k-points, bands at 51 k-points): 17 s on 4 vCPUs (AMD EPYC).", "r²SCAN single point with band energies, 9 runs (12 atoms, 256 k-points): from 9 s (bands at 119 k-points) to 36 s (bands at 936 k-points) on 16 vCPUs (AMD EPYC), summing to 3.6 min.", "BoltzTraP2, band interpolation and Boltzmann transport, 5 runs (12 atoms, 7 bands): from 6 s (51 irreducible k-points) to 36 s (1,872 irreducible k-points) on 4 vCPUs (AMD EPYC), summing to 68 s.", "Together these used 63 vCPU-minutes."]}}